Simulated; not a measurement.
{"formula": "ScAl7N8", "space_group": "Cm", "property": "a dopant's or impurity's charge states, levels and formation energy", "of": {"defect": "Nb on Sc's site"}, "series": ["Guests on Sc's site in ScAl7N8 (Cm)", "Nb on Sc's site in different crystals"], "results": {"r²SCAN": {"method": {"name": "r²SCAN supercell at one k-point, searched from several starting structures in PBEsol, corrected for its size, and set against HSE06's band edges, with the energies of the states that are stable or nearly so from a larger supercell of 128 atoms", "program": "VASP 6.6.1 for the supercells and the alignment of the band edges, and our DFT code for the host's permittivities, gap in HSE06 and competing phases, with our own scripts for the search, the relaxations and the size correction", "known_error": "As it's run here, against 33 measured levels of 4d and 5d metals on a site (21 in Si or Ge), this method was 0.18 eV off on average, or 14% of the gap (35% at worst), and mostly too high, where guessing mid-gap is 26% off. Any that it didn't find in the gap (5) count as at its edge. That passed our mark. The tests of the method as it's run here weren't blind: the calculation, and our rules for which values count, were refined after results on those cases had been seen, though nothing was fitted to them. Formation energies were checked only for 8 interstitial 3d metals in Si, and were 0.43 eV (16%) from measured ones on average, and mostly too low.", "formation_energies": "They are VASP's, all raised by 0.08 eV, which is our DFT code's difference from it on single points at a charge of +2, each with its own elements. That is because VASP's PAW files here are lighter."}, "values": {"host_band_gap_in_HSE06_eV": 5.35, "stable_charges": [2, 1, 0, -1], "transition_levels": [{"charges": "+2/+1", "above_valence_band_eV": 3.18, "below_conduction_band_eV": 2.17}, {"charges": "+1/0", "above_valence_band_eV": 3.89, "below_conduction_band_eV": 1.46}, {"charges": "0/-1", "above_valence_band_eV": 5.16, "below_conduction_band_eV": 0.19}], "formation_energy_with_fermi_level_at_valence_band_top_eV": {"+2": -4.36, "+1": -1.18, "0": 2.71, "-1": 7.86, "-2": 13.44}, "formation_energy_with_fermi_level_in_mid_gap_eV": 0.98, "growth_for_these_energies": {"favours_the_defect": "most", "chemical_potentials_from_elements_at_0_K_eV": {"Nb": -0.39, "Sc": -1.62}, "in_equilibrium_with": ["the phases into which the crystal would decompose, in its place", "solid ScNbN₂ (structure by analogy)", "solid ScN from the Materials Project"]}, "unpaired_electrons": {"+2": 0, "+1": 1, "0": 2, "-1": 3}, "capture_of_a_carrier": {"charge_before": 1, "captures": "hole", "zero_phonon_line_eV": 3.18, "relaxation_energy_eV": 0.75, "mean_phonon_energy_meV": 84, "huang_rhys_factor": 8.9, "classical_barrier_to_nonradiative_capture_eV": 1.97, "emission_peak_if_radiative_eV": 2.43, "emission_width_at_300_K_eV": 0.62}}, "bader_charges": {"method": "Bader's partition of r²SCAN's density in our DFT code, on VASP's structures and spins, in units of e. They are usually much smaller than formal charges.", "by_the_cell's_charge": {"+2": {"guest": 2.41, "atom_that_it_replaces": 1.87, "nearest_neighbours": [{"element": "N", "count": 4, "mean_charge": -2.11, "in_the_perfect_crystal": -2.34}]}, "+1": {"guest": 2.09, "atom_that_it_replaces": 1.87, "nearest_neighbours": [{"element": "N", "count": 4, "mean_charge": -2.21, "in_the_perfect_crystal": -2.34}]}, "0": {"guest": 1.73, "atom_that_it_replaces": 1.87, "nearest_neighbours": [{"element": "N", "count": 4, "mean_charge": -2.3, "in_the_perfect_crystal": -2.34}]}, "−1": {"guest": 1.28, "atom_that_it_replaces": 1.87, "nearest_neighbours": [{"element": "N", "count": 4, "mean_charge": -2.35, "in_the_perfect_crystal": -2.34}]}}}, "second_code": {"method": "Our DFT code repeated the stable states in r²SCAN as single points on VASP's structures and spins, with its own PAW files and its own energies of the elements. It then searched each for a lower electronic state, with the spin free and the atoms held. The structures, the band edges, any change in a larger supercell and any hydrogen-like estimate are taken from the first calculation, so those aren't checked.", "levels_above_valence_band": {"(+2/+1)": {"VASP_eV": 3.18, "dft_eV": 3.2, "difference_as_percent_of_the_gap": 0.3}, "(+1/0)": {"VASP_eV": 3.89, "dft_eV": 3.89, "difference_as_percent_of_the_gap": 0.0}, "(0/−1)": {"VASP_eV": 5.16, "dft_eV": 5.16, "difference_as_percent_of_the_gap": 0.0}}, "formation_energy_from_the_elements_in_mid_gap": {"VASP_eV": 2.14, "dft_eV": 2.21, "difference_as_percent": 3.6}, "search_by_charge": {"+2": "It found no state more than 0.05 eV lower.", "+1": "It found no state more than 0.05 eV lower.", "0": "It found no state more than 0.05 eV lower.", "−1": "It found no state more than 0.05 eV lower."}}, "g0w0": {"method": "Our DFT code ran G₀W₀ from r²SCAN, without spin–orbit coupling, on the host's own cell, with a k-mesh of 3×3×3, and on the defect's closed shells, with the supercell's 64 sites and one k-point. A closed shell's quasiparticle gives the level with the atoms held, and our own code corrects that for the cell's size, taking its charge as a point. VASP's energy of the relaxation that follows is added where an electron leaves, and subtracted where one arrives. A level that takes several electrons at once is the mean of its steps. These levels weren't converged in the cell's size or checked against measurements, and a d or f level can depend strongly on the functional from which G₀W₀ starts.", "host's_gap_eV": 5.98, "levels": {"(+2/+1)": {"r²SCAN's_level_as_percent_of_HSE06's_gap": 60, "G₀W₀'s_level_above_its_valence_band_eV": 3.29, "as_percent_of_its_gap": 55, "steps": [{"from_charge": 2, "to_charge": 1, "G₀W₀'s_level_with_the_atoms_held_eV": 4.0, "r²SCAN's_relaxation_energy_eV": 0.71}]}}}}, "HSE06": {"method": {"name": "HSE06 supercell at one k-point, with the atoms relaxed from where r²SCAN left them after a search in PBEsol, and corrected for its size, with r²SCAN's changes of energy in a larger supercell of 128 atoms", "program": "Our DFT code, after the semilocal runs in VASP 6.6.1, with our own scripts for the search, the relaxations and the size correction", "known_error": "As it's run here, against 33 measured levels of 4d and 5d metals on a site (21 in Si or Ge), this method was 0.12 eV off on average, or 10% of the gap (32% at worst), and mostly too high, where guessing mid-gap is 26% off. Any that it didn't find in the gap (6) count as at its edge. That passed our mark. The tests of the method as it's run here weren't blind: the calculation, and our rules for which values count, were refined after results on those cases had been seen, though nothing was fitted to them."}, "values": {"host_band_gap_eV": 5.35, "stable_charges": [2, 1, 0, -1], "transition_levels": [{"charges": "+2/+1", "above_valence_band_eV": 3.04, "below_conduction_band_eV": 2.3}, {"charges": "+1/0", "above_valence_band_eV": 3.79, "below_conduction_band_eV": 1.55}, {"charges": "0/-1", "above_valence_band_eV": 5.14, "below_conduction_band_eV": 0.21}], "capture_of_a_carrier": {"charge_before": 1, "captures": "hole", "zero_phonon_line_eV": 3.04, "relaxation_energy_eV": 0.82, "mean_phonon_energy_meV": 87, "huang_rhys_factor": 9.5, "classical_barrier_to_nonradiative_capture_eV": 1.5, "emission_peak_if_radiative_eV": 2.22, "emission_width_at_300_K_eV": 0.65}}}, "DD-RSH-CAM": {"method": {"name": "DD-RSH-CAM supercell at one k-point, with the atoms relaxed from where r²SCAN left them after a search in PBEsol, and corrected for its size, with r²SCAN's changes of energy in a larger supercell of 128 atoms", "program": "Our DFT code, after the semilocal runs in VASP 6.6.1, with our own scripts for the search, the relaxations and the size correction", "known_error": "As it's run here, against 31 measured levels of 4d and 5d metals on a site (21 in Si or Ge), this method was 0.17 eV off on average, or 13% of the gap (32% at worst), and mostly too high, where guessing mid-gap is 25% off. Any that it didn't find in the gap (6) count as at its edge. That passed our mark. It gave no value for 2 more. The tests of the method as it's run here weren't blind: the calculation, and our rules for which values count, were refined after results on those cases had been seen, though nothing was fitted to them."}, "values": {"host_band_gap_eV": 6.0, "stable_charges": [2, 1, 0, -1], "transition_levels": [{"charges": "+2/+1", "above_valence_band_eV": 3.51, "below_conduction_band_eV": 2.5}, {"charges": "+1/0", "above_valence_band_eV": 4.27, "below_conduction_band_eV": 1.74}, {"charges": "0/-1", "above_valence_band_eV": 5.68, "below_conduction_band_eV": 0.32}], "capture_of_a_carrier": {"charge_before": 1, "captures": "hole", "zero_phonon_line_eV": 3.51, "relaxation_energy_eV": 0.83, "mean_phonon_energy_meV": 89, "huang_rhys_factor": 9.3, "classical_barrier_to_nonradiative_capture_eV": 2.15, "emission_peak_if_radiative_eV": 2.68, "emission_width_at_300_K_eV": 0.66}}}}, "agreement": "The functionals r²SCAN, HSE06 and DD-RSH-CAM agree that this defect can turn positive (a donor level) or negative (an acceptor level), and that it is stable at a charge of +2, +1, 0 and −1. A level counts here however deep it is, and needn't dope the crystal. Of the levels that can be compared, (+2/+1) differs most: r²SCAN, HSE06 and DD-RSH-CAM put it 59%, 57% and 58% of the way up their gaps, and differ by 2% of the gap. These results aren't independent: the hybrids start from r²SCAN's structures and spins, or from each other's, and try no other charge, and r²SCAN takes HSE06's band edges.", "formation_energy_from_the_elements_in_mid_gap": {"about": "The guest comes from its element at 0 K, and any atom that it replaces returns to its own, so no compound limits their chemical potentials. The Fermi level is in the middle of HSE06's gap, and each method has its own lowest charge there. The elements have r²SCAN's structures and magnetic orders in each method, but for weak moments and moves worth under 0.05 eV, and any change that r²SCAN found in a larger supercell is added in each. Unless it's noted otherwise, the r²SCAN and rev-vdW-DF2 values are VASP's, shifted by our DFT code's difference from it on single points in r²SCAN. The HSE06 value comes from the same code and supercells as its levels, with no dispersion forces. The rev-vdW-DF2 value comes from single points in VASP on r²SCAN's structures and spins, at each charge within 0.5 eV of the lowest in r²SCAN. HSE06's and rev-vdW-DF2's formation energies haven't been checked against measurements. HSE06's value rests on elemental Nb and Sc, and a hybrid is poorly suited to a metal with partly filled d bands.", "r²SCAN": {"program": "VASP, shifted towards our DFT code", "charge": 2, "energy_eV": 2.21}, "HSE06": {"program": "our DFT code", "charge": 2, "energy_eV": 2.33, "by_charge_with_fermi_level_at_valence_band_top_eV": {"+2": -3.01, "+1": 0.03, "0": 3.83, "−1": 8.96}}, "rev-vdW-DF2": {"program": "VASP, shifted towards our DFT code", "charge": 2, "energy_eV": 2.4}, "agreement": {"on_the_sign": "they agree", "spread_eV": 0.19, "spread_as_percent_of_the_mean_size": 8}}, "explaining_quantities": {"about": "These are for the first supercell, and the charges that came out stable, except those whose energy is only an estimate. Each functional relaxes from the last one's structure, and stops once it's predicted to gain under 8 meV more (16 in r²SCAN, after its first step), so distances may be a few hundredths of an Å off its own minimum, or still the last one's. One k-point can split bonds that should be equal, by as much as 6% for a soft centre in a narrow gap, and so a splitting of that size doesn't show a real distortion. A guest's move off its site may be false too. Orbitals are Kohn–Sham ones at the supercell's one k-point, which misses the band edges, and count from that functional's own valence-band top with no correction for the cell's charge, so they aren't transition levels. The nearest atoms needn't all be bonded.", "host_band_edges_on_r²SCAN's_structure_with_the_mean_potentials_aligned": {"r²SCAN": {"valence_band_top_eV": 0.0, "conduction_band_bottom_eV": 4.67}, "HSE06": {"valence_band_top_eV": -0.62, "conduction_band_bottom_eV": 4.72}}, "host_static_permittivity_in_r²SCAN_principal_values": [8.4, 8.5, 10.1], "r²SCAN": {"moments_and_shares": "within VASP's atomic spheres", "nearest_atoms_of_the_replaced_atom_Å": {"N": [2.03, 2.03, 2.04, 2.07]}, "by_charge": {"+2": {"no_atom_moved_in_this_functional": true, "nearest_atoms_Å": {"N": [1.93, 1.94, 1.94, 1.96]}, "guest_off_its_site_Å": 0.01, "largest_move_of_a_host_atom_Å": 0.11, "the_cell's_moment_μB": 0, "highest_filled_orbital": {"eV": -0.13, "percent_on_the_guest": 0}, "lowest_empty_orbital": {"eV": 3.35, "percent_on_the_guest": 77}}, "+1": {"no_atom_moved_in_this_functional": true, "nearest_atoms_Å": {"N": [1.97, 1.97, 2.02, 2.07]}, "guest_off_its_site_Å": 0.11, "largest_move_of_a_host_atom_Å": 0.1, "the_cell's_moment_μB": 1, "moment_on_the_guest_μB": 0.7, "highest_filled_orbital": {"eV": 2.99, "percent_on_the_guest": 78}, "lowest_empty_orbital": {"eV": 3.66, "percent_on_the_guest": 79}}, "0": {"nearest_atoms_Å": {"N": [2.05, 2.05, 2.05, 2.22]}, "guest_off_its_site_Å": 0.22, "largest_move_of_a_host_atom_Å": 0.08, "the_cell's_moment_μB": 2, "moment_on_the_guest_μB": 1.33, "highest_filled_orbital": {"eV": 3.26, "percent_on_the_guest": 79}, "lowest_empty_orbital": {"eV": 4.85, "percent_on_the_guest": 55}}, "-1": {"nearest_atoms_Å": {"N": [2.07, 2.08, 2.12, 2.24]}, "guest_off_its_site_Å": 0.25, "largest_move_of_a_host_atom_Å": 0.15, "the_cell's_moment_μB": 3, "moment_on_the_guest_μB": 1.54, "highest_filled_orbital": {"eV": 3.45, "percent_on_the_guest": 74}, "lowest_empty_orbital": {"eV": 4.79, "percent_on_the_guest": 59}}}}, "HSE06": {"moments_and_shares": "Hirshfeld's and Voronoi's, in our DFT code", "nearest_atoms_of_the_replaced_atom_Å": {"N": [2.02, 2.02, 2.03, 2.07]}, "by_charge": {"+2": {"nearest_atoms_Å": {"N": [1.92, 1.92, 1.92, 1.94]}, "guest_off_its_site_Å": 0.01, "largest_move_of_a_host_atom_Å": 0.13, "the_cell's_moment_μB": 0, "highest_filled_orbital": {"eV": -0.16, "percent_on_the_guest": 0}, "lowest_empty_orbital": {"eV": 4.42, "percent_on_the_guest": 55}}, "+1": {"no_atom_moved_in_this_functional": true, "nearest_atoms_Å": {"N": [1.96, 1.96, 2.02, 2.07]}, "guest_off_its_site_Å": 0.11, "largest_move_of_a_host_atom_Å": 0.1, "the_cell's_moment_μB": 1, "moment_on_the_guest_μB": 0.71, "highest_filled_orbital": {"eV": 2.9, "percent_on_the_guest": 59}, "lowest_empty_orbital": {"eV": 4.7, "percent_on_the_guest": 56}}, "0": {"nearest_atoms_Å": {"N": [2.03, 2.03, 2.03, 2.21]}, "guest_off_its_site_Å": 0.22, "largest_move_of_a_host_atom_Å": 0.08, "the_cell's_moment_μB": 2, "moment_on_the_guest_μB": 1.38, "highest_filled_orbital": {"eV": 3.35, "percent_on_the_guest": 60}, "lowest_empty_orbital": {"eV": 5.72, "percent_on_the_guest": 29}}, "-1": {"nearest_atoms_Å": {"N": [2.06, 2.06, 2.12, 2.22]}, "guest_off_its_site_Å": 0.22, "largest_move_of_a_host_atom_Å": 0.14, "the_cell's_moment_μB": 3, "moment_on_the_guest_μB": 1.74, "highest_filled_orbital": {"eV": 3.78, "percent_on_the_guest": 32}, "lowest_empty_orbital": {"eV": 5.68, "percent_on_the_guest": 33}}}}, "DD-RSH-CAM": {"moments_and_shares": "Hirshfeld's and Voronoi's, in our DFT code", "nearest_atoms_of_the_replaced_atom_Å": {"N": [2.02, 2.02, 2.03, 2.07]}, "by_charge": {"+2": {"nearest_atoms_Å": {"N": [1.92, 1.92, 1.92, 1.94]}, "guest_off_its_site_Å": 0.01, "largest_move_of_a_host_atom_Å": 0.12, "the_cell's_moment_μB": 0, "highest_filled_orbital": {"eV": -0.18, "percent_on_the_guest": 0}, "lowest_empty_orbital": {"eV": 5.39, "percent_on_the_guest": 55}}, "+1": {"nearest_atoms_Å": {"N": [1.95, 1.95, 2.01, 2.06]}, "guest_off_its_site_Å": 0.09, "largest_move_of_a_host_atom_Å": 0.08, "the_cell's_moment_μB": 1, "moment_on_the_guest_μB": 0.73, "highest_filled_orbital": {"eV": 2.86, "percent_on_the_guest": 59}, "lowest_empty_orbital": {"eV": 5.68, "percent_on_the_guest": 55}}, "0": {"nearest_atoms_Å": {"N": [2.03, 2.03, 2.03, 2.21]}, "guest_off_its_site_Å": 0.2, "largest_move_of_a_host_atom_Å": 0.06, "the_cell's_moment_μB": 2, "moment_on_the_guest_μB": 1.42, "highest_filled_orbital": {"eV": 3.31, "percent_on_the_guest": 61}, "lowest_empty_orbital": {"eV": 6.65, "percent_on_the_guest": 28}}, "-1": {"nearest_atoms_Å": {"N": [2.07, 2.07, 2.12, 2.22]}, "guest_off_its_site_Å": 0.21, "largest_move_of_a_host_atom_Å": 0.14, "the_cell's_moment_μB": 3, "moment_on_the_guest_μB": 1.78, "highest_filled_orbital": {"eV": 3.98, "percent_on_the_guest": 32}, "lowest_empty_orbital": {"eV": 6.63, "percent_on_the_guest": 32}}}}}, "structure": {"host": {"relaxed_in": "r²SCAN", "relaxed_by": "our DFT code", "cell": {"a": 10.037, "b": 6.322, "c": 7.426, "beta": 132.42}, "sites": [["Sc", "2a", 0, 0, 0], ["Al", "2a", 0.0914, 0, 0.6677], ["Al", "2a", 0.5068, 0, 0.0055], ["Al", "2a", 0.5827, 0, 0.6645], ["Al", "4b", 0.2545, 0.253, 0.5017], ["Al", "4b", 0.3413, 0.2476, 0.1728], ["N", "2a", 0.2063, 0, 1.0004], ["N", "2a", 0.2828, 0, 0.6684], ["N", "2a", 0.7005, 0, 0.0034], ["N", "2a", 0.7621, 0, 0.6476], ["N", "4b", 0.0329, 0.2643, 0.1804], ["N", "4b", 0.4455, 0.2523, 0.5034]], "starting_structure": "an ordered model of a disordered alloy, made by putting other elements into a structure from the Materials Project or the Crystallography Open Database and relaxing it with the learned potential PET-OMat"}, "defect_in_r²SCAN": {"supercell_vectors_Å": [[-5.012, 6.322, 5.48], [5.012, 6.322, -5.48], [-5.026, 6.322, -5.484]], "the_16_nearest_atoms_from_the_guest_by_charge_Å": {"+2": [["N", -0.55, 1.6, 0.94], ["N", -0.55, -1.6, 0.94], ["N", -0.59, 0.0, -1.85], ["N", 1.96, 0.0, -0.01], ["N", -3.02, 0.0, 0.01], ["Al", -2.51, 1.59, 0.94], ["Al", -2.51, -1.6, 0.94], ["Al", -2.56, 0.0, -1.84], ["Al", 2.56, 1.6, 0.96], ["Al", 2.56, -1.61, 0.96], ["Al", 0.05, 1.6, -2.75], ["Al", 0.05, -1.6, -2.75], ["Al", 0.06, 3.19, -0.01], ["Al", 0.05, -3.2, -0.01], ["Al", 2.59, 0.0, -1.88], ["Al", 0.05, 1.58, 2.78]], "+1": [["N", -0.46, 1.69, 0.9], ["N", -0.46, -1.69, 0.9], ["N", -0.53, 0.0, -1.95], ["N", 2.07, 0.0, -0.03], ["N", -2.89, 0.0, -0.04], ["Al", -2.39, 1.61, 0.9], ["Al", -2.39, -1.61, 0.9], ["Al", -2.44, 0.0, -1.91], ["Al", 0.15, 1.6, 2.72], ["Al", 0.15, -1.6, 2.71], ["Al", 0.14, 1.57, -2.79], ["Al", 0.14, -1.57, -2.79], ["Al", 0.16, 3.2, -0.06], ["Al", 2.65, 1.57, 0.91], ["Al", 0.16, -3.21, -0.06], ["Al", 2.65, -1.57, 0.91]], "0": [["N", -0.35, -1.74, 1.02], ["N", -0.35, 1.74, 1.02], ["N", -0.41, 0.0, -2.01], ["N", 2.22, 0.0, 0.01], ["N", -2.75, 0.0, 0.01], ["Al", -2.23, -1.62, 0.96], ["Al", -2.24, 1.62, 0.96], ["Al", -2.29, 0.0, -1.87], ["Al", 0.28, -1.57, -2.75], ["Al", 0.28, 1.58, -2.75], ["Al", 0.29, -3.18, 0.02], ["Al", 0.29, 3.18, 0.02], ["Al", 0.29, -1.61, 2.77], ["Al", 0.29, 1.61, 2.77], ["Al", 2.75, -1.55, 0.94], ["Al", 2.75, 1.55, 0.94]], "-1": [["N", -0.75, -1.5, 1.22], ["N", -0.79, 0.28, -1.9], ["N", 2.11, 0.24, 0.12], ["N", -0.65, 1.85, 1.09], ["Al", -0.03, -1.34, -2.51], ["Al", -0.03, -2.84, 0.1], ["Al", 2.46, -1.36, 1.04], ["Al", 2.49, 0.19, -1.71], ["Al", -2.6, -1.39, 1.08], ["N", -3.15, 0.2, 0.12], ["Al", -2.64, 0.22, -1.73], ["Al", -0.06, 1.8, -2.64], ["Al", -0.06, -1.39, 2.91], ["Al", 2.48, 1.79, 1.07], ["Al", -2.52, 1.77, 1.04], ["Al", -0.05, 3.34, 0.14]]}}}, "notes": {"on all the methods": ["Charges from +2 to −4 were calculated, in a supercell of 64 atoms whose images lie 9.8 Å apart. There, at one mean-value k-point, away from Γ, VASP relaxed 96 defect structures with PBEsol, and then, with r²SCAN, the best at each charge that the defect held. A relaxation stops, often at its first step in the second functional, once it is predicted to gain under 4 meV more in the first or 8 meV in the second (16 after its first step), and that gain is counted. One that runs out of steps may have up to 50 meV left. The size correction (after Kumagai and Oba) uses a static permittivity of 8.4 to 10.1 by axis. Of the structures in PBEsol, 36 began from random distortions, at charges of +2, +1, 0, −1 and −2. Where PBEsol left other forms near the best there, the lowest few were relaxed in r²SCAN too. Last, eight in PBEsol began from the best structure of a nearby charge. That stage, with its finds carried to nearby charges, lowered the first supercell's own state by 0.15 eV at −1 and 0.44 eV at −2.", "Only the nearest neighbours are listed, so longer bonds may be left out.", "Every value leaves out spin–orbit coupling, which in r²SCAN hardly changes the host's gap.", "The host was relaxed with its symmetry kept. On a coarser k-mesh that both codes took, VASP's gap with the supercell's PAW files differs from our DFT code's in HSE06 by −0.011 eV (−0.2%), and in DD-RSH-CAM by −0.051 eV (−0.8%). The conduction-band bottom is set by our DFT code's gap, so depths below it from VASP's cells would change by as much against VASP's own.", "DD-RSH-CAM's share of exact exchange comes from the electronic permittivity in r²SCAN, and wasn't made self-consistent. Fitted to the screening in the random-phase approximation on r²SCAN's bands, its inverse range is 1.42 Å⁻¹.", "The search can still miss a lower structure. In 91 settled defects of a random sample, twelve further random starting structures at each charge that they held lowered the least energy at some Fermi level by over 0.1 eV in 11, in r²SCAN's first supercell. The median of those falls was 0.4 eV (17% of the gap), and the largest 1.9 eV. Counting unstable charges too, 27 of 424 states fell by over 0.1 eV. This record's values include no such further random structures.", "At a charge of −1 and −2, the stage with random starts replaced the search's earlier state, for a gain of under 0.5 eV. That earlier state didn't go on to any larger supercell or hybrid, where it could be the lower. ", "To scale any error here, 0.1 eV is 1.9% of this crystal's gap in HSE06. The tests and other runs of ours that the methods' notes cite mostly used earlier builds of the programs."], "on r²SCAN": ["Aligned by the mean electrostatic potential, HSE06's valence-band top lies 0.62 eV below r²SCAN's, and its conduction-band bottom 0.05 eV above r²SCAN's, whose gap is 4.67 eV with the supercell's settings. Unless it is said below, a deep level stays put while those edges move, so its depth changes by that edge's shift.", "With r²SCAN, VASP also relaxed the states that are stable or nearly so in a larger supercell, of 128 atoms whose images lie 11.9 Å apart, and corrected them likewise. That changed their energies by −0.02 eV at +2, −0.02 eV at +1, −0.02 eV at 0, +0.03 eV at −1 and +0.08 eV at −2. The results include those changes, while the structures and the relaxation that follows a capture are the first cell's. Any other charge takes the change of the nearest one that was repeated. Counting from the valence-band top, the first cell alone gave (+2/+1) at 3.18 eV; (+1/0) at 3.89 eV; (0/−1) at 5.11 eV.", "At a charge of +2, it has 4 N at 1.93 to 1.96 Å, where Sc had 4 N at 2.02 to 2.07 Å. At a charge of +1, with one unpaired electron and 89% of the atoms' spin on one Nb, it has 4 N at 1.97 to 2.07 Å, where Sc had 4 N at 2.02 to 2.07 Å. At a charge of 0, with two unpaired electrons and 90% of the atoms' spin on one Nb, it has 4 N at 2.05 to 2.22 Å, where Sc had 4 N at 2.02 to 2.07 Å. At a charge of −1, with three unpaired electrons and 78% of the atoms' spin on one Nb, it has 4 N at 2.07 to 2.24 Å, where Sc had 4 N at 2.02 to 2.07 Å.", "These energies put the crystal 84 meV per atom above its competing phases of other formulas, so it is taken as level with them, which narrows the chemical potentials' range or fixes them.", "At a charge of +1 the defect can capture a hole from the valence-band top, which frees 3.18 eV. The atoms then move, by 1.3 amu^½ Å in mass-weighted distance, and give 0.75 eV to phonons, so the emission peaks at 2.43 eV. Of that relaxation, 0.23 eV is the correction for the cell's size, mostly for the ions' polarisation beyond it. The motion and its forces are only those within the cell. By the forces that set off that motion, the phonons' mean energy is 84 meV, and so the Huang–Rhys factor is 8.9. That makes the band 0.59 eV wide at half its height in the cold, and 0.62 eV at 300 K. The two states' parabolas cross 2.0 eV up, which is the classical barrier to capture without light. Any error in HSE06's gap passes into these energies. Stiff modes rule the phonons' mean energy, so the Huang–Rhys factor is a lower bound. This isn't the light of a transition within Nb's own d or f shells, which wasn't calculated. The hole is taken from its band's edge, though by this method it first traps itself in this crystal, by 0.40 eV, which would lower the zero-phonon line by as much. In our tests of an earlier version of this method in GaN, emission peaks were 0.15 to 0.9 eV too low, or 4 to 26% of its gap.", "Where Nb has a partly filled d or f shell, its levels are less sure, since r²SCAN misplaces such a shell.", "With the Fermi level at the valence-band top, the formation energy is 19.56 eV at a charge of −3 and 25.54 eV at −4. By these runs those charges are never stable, and in a larger cell the defect may not keep them.", "N₂ is taken as no richer than at 1000 K and 1 bar, and all else is at 0 K. With the Fermi level less than 2.18 eV above the valence-band top its energy is below zero, so it would form until it had pushed the Fermi level back. No growth is in equilibrium with so unstable a crystal. ", "HSE06 often makes so wide a gap too narrow, by a few tenths of an eV or, in the widest, by over 2 eV, so levels may lie further from one edge or both than is given, and one just inside the true gap may be missed. The edges' error also passes into the formation energies of charged states, and of those with a shallow or localised carrier.", "The chemical potentials rest on energies at 0 K in r²SCAN, by our DFT code, of the elements, the host and any competing phases, each relaxed within its symmetry and searched for lower magnetic states in small cells. Those phases were picked from lists of known and predicted crystals by earlier calculations and learned potentials' estimates, so one may have been missed. Unmeasured cells that seem to be only the host with a little of the guest weren't counted.", "The formation energy depends only on the difference between the two chemical potentials, and other pairs may give the same.", "The potentials depend on a compound of which our lists have no measured structure. If it isn't really so stable, the defect would usually cost less."], "on HSE06": ["Our DFT code then relaxed the perfect cell and ten of the defect's structures in HSE06, on the same lattice. The perfect cell's atoms moved by up to 0.01 Å, which gained 0.01 eV, and the defect's structures were given the same moves beforehand. The valence-band top and the gap of 5.35 eV are HSE06's by our DFT code for the crystal's own cell, whose atoms were relaxed likewise, but on a k-mesh and with its symmetry kept. That hardly changed the gap.", "At each structure's end our DFT code searched for a lower electronic state, with the net spin free. The atoms were held in that search, so it can miss a state that is lower only once they have moved. For the states that count it found none more than 0.03 eV lower.", "With r²SCAN, VASP also relaxed the states that are stable or nearly so in a larger supercell, of 128 atoms whose images lie 11.9 Å apart, and corrected them likewise. That changed their energies by −0.02 eV at +2, −0.02 eV at +1, −0.02 eV at 0, +0.03 eV at −1 and +0.08 eV at −2. HSE06 wasn't run in that cell, and its energies at those charges are given the same changes. Any other charge takes the change of the nearest one that was repeated.", "As the Fermi level rises through the gap, the defect's charge goes from +2 to +1, then 0, then −1. (+2/+1) lies 3.04 eV above the valence-band top and 2.30 eV below the conduction-band bottom. (+1/0) lies 3.79 eV above the valence-band top and 1.55 eV below the conduction-band bottom. (0/−1) lies 5.14 eV above the valence-band top and 0.21 eV below the conduction-band bottom.", "Counting from the valence-band top, the study from r²SCAN's energies, in the same gap, has (+2/+1) at 3.18 eV; (+1/0) at 3.89 eV; (0/−1) at 5.16 eV.", "At a charge of +2, it has 4 N at 1.92 Å, where Sc had 4 N at 2.02 to 2.06 Å. At a charge of +1, with one unpaired electron and 71% of the atoms' spin on one Nb, it has 4 N at 1.96 to 2.07 Å, where Sc had 4 N at 2.02 to 2.06 Å. At a charge of 0, with two unpaired electrons and 69% of the atoms' spin on one Nb, it has 4 N at 2.03 to 2.21 Å, where Sc had 4 N at 2.02 to 2.06 Å. At a charge of −1, with three unpaired electrons and 58% of the atoms' spin on one Nb, it has 4 N at 2.06 to 2.22 Å, where Sc had 4 N at 2.02 to 2.06 Å.", "The defect's own relaxation in HSE06 gained 0.01 eV at +2, 0.00 eV at +1, 0.01 eV at 0, 0.01 eV at −1, 0.02 eV at −2, 0.01 eV at −3 and 0.01 eV at −4.", "At a charge of +1 the defect can capture a hole from the valence-band top, which frees 3.04 eV. The atoms then move, by 1.4 amu^½ Å in mass-weighted distance, and give 0.82 eV to phonons, so the emission peaks at 2.22 eV. Of that relaxation, 0.25 eV is the correction for the cell's size, mostly for the ions' polarisation beyond it. The motion and its forces are only those within the cell. By the forces that set off that motion, the phonons' mean energy is 87 meV, and so the Huang–Rhys factor is 9.5. That makes the band 0.63 eV wide at half its height in the cold, and 0.65 eV at 300 K. The two states' parabolas cross 1.5 eV up, which is the classical barrier to capture without light. Any error in HSE06's gap passes into these energies. Stiff modes rule the phonons' mean energy, so the Huang–Rhys factor is a lower bound. This isn't the light of a transition within Nb's own d or f shells, which wasn't calculated. This hybrid's light, as it's calculated here, wasn't checked against measurement.", "Where Nb has a partly filled d or f shell, its levels are less sure, since its starting structures and spins come from semilocal functionals, and a hybrid too can misplace such a shell.", "HSE06 often makes so wide a gap too narrow, by a few tenths of an eV or, in the widest, by over 2 eV, so levels may lie further from one edge or both than is given, and one just inside the true gap may be missed."], "on DD-RSH-CAM": ["Our DFT code then relaxed the perfect cell and ten of the defect's structures in DD-RSH-CAM, on the same lattice. The perfect cell's atoms moved by up to 0.01 Å, which gained 0.01 eV, and the defect's structures were given the same moves beforehand. The valence-band top and the gap of 6.00 eV are DD-RSH-CAM's by our DFT code for the crystal's own cell, whose atoms were relaxed likewise, but on a k-mesh and with its symmetry kept. That hardly changed the gap. DD-RSH-CAM's share of exact exchange falls from 100% at short range to 22% at long range, which is the inverse of the crystal's electronic permittivity, and is half way between at 0.3 Å.", "At each structure's end our DFT code searched for a lower electronic state, with the net spin free. The atoms were held in that search, so it can miss a state that is lower only once they have moved. For the states that count it found none more than 0.03 eV lower.", "With r²SCAN, VASP also relaxed the states that are stable or nearly so in a larger supercell, of 128 atoms whose images lie 11.9 Å apart, and corrected them likewise. That changed their energies by −0.02 eV at +2, −0.02 eV at +1, −0.02 eV at 0, +0.03 eV at −1 and +0.08 eV at −2. DD-RSH-CAM wasn't run in that cell, and its energies at those charges are given the same changes. Any other charge takes the change of the nearest one that was repeated.", "As the Fermi level rises through the gap, the defect's charge goes from +2 to +1, then 0, then −1. (+2/+1) lies 3.51 eV above the valence-band top and 2.50 eV below the conduction-band bottom. (+1/0) lies 4.27 eV above the valence-band top and 1.74 eV below the conduction-band bottom. (0/−1) lies 5.68 eV above the valence-band top and 0.32 eV below the conduction-band bottom.", "Counting from the valence-band top, the study from r²SCAN's energies, in HSE06's gap of 5.3 eV, has (+2/+1) at 3.18 eV; (+1/0) at 3.89 eV; (0/−1) at 5.16 eV. That puts (+2/+1) 2.17 eV, (+1/0) 1.46 eV and (0/−1) 0.19 eV below HSE06's conduction-band bottom.", "At a charge of +2, it has 4 N at 1.92 Å, where Sc had 4 N at 2.02 to 2.06 Å. At a charge of +1, with one unpaired electron and 72% of the atoms' spin on one Nb, it has 4 N at 1.95 to 2.06 Å, where Sc had 4 N at 2.02 to 2.06 Å. At a charge of 0, with two unpaired electrons and 71% of the atoms' spin on one Nb, it has 4 N at 2.03 to 2.21 Å, where Sc had 4 N at 2.02 to 2.06 Å. At a charge of −1, with three unpaired electrons and 59% of the atoms' spin on one Nb, it has 4 N at 2.07 to 2.22 Å, where Sc had 4 N at 2.02 to 2.06 Å.", "The defect's own relaxation in DD-RSH-CAM gained 0.02 eV at +2, 0.00 eV at +1, 0.01 eV at 0, 0.02 eV at −1, 0.03 eV at −2, 0.02 eV at −3 and 0.02 eV at −4.", "At a charge of +1 the defect can capture a hole from the valence-band top, which frees 3.51 eV. The atoms then move, by 1.3 amu^½ Å in mass-weighted distance, and give 0.83 eV to phonons, so the emission peaks at 2.68 eV. Of that relaxation, 0.26 eV is the correction for the cell's size, mostly for the ions' polarisation beyond it. The motion and its forces are only those within the cell. By the forces that set off that motion, the phonons' mean energy is 89 meV, and so the Huang–Rhys factor is 9.3. That makes the band 0.64 eV wide at half its height in the cold, and 0.66 eV at 300 K. The two states' parabolas cross 2.2 eV up, which is the classical barrier to capture without light. Any error in DD-RSH-CAM's gap passes into these energies. Stiff modes rule the phonons' mean energy, so the Huang–Rhys factor is a lower bound. This isn't the light of a transition within Nb's own d or f shells, which wasn't calculated. This hybrid's light, as it's calculated here, wasn't checked against measurement.", "Where Nb has a partly filled d or f shell, its levels are less sure, since its starting structures and spins come from semilocal functionals, and a hybrid too can misplace such a shell."]}, "run_times": ["HSE06 single point, with a search for lower states, in our DFT code, 2 runs (64 atoms): 98 to 113 s each on 8 vCPUs (AMD EPYC, Intel Xeon).", "HSE06 relaxation, with a search for lower states, in our DFT code, 11 runs (64 atoms): 65 to 950 s each on 8 vCPUs (AMD EPYC, Intel Xeon).", "HSE06 band edges of the host in our DFT code (16 atoms): 15 s on 16 vCPUs (AMD EPYC).", "HSE06 relaxation of the host's own cell in our DFT code (16 atoms): 73 s on 8 vCPUs (Intel Xeon).", "HSE06 band edges of the host in our DFT code (16 atoms): 43 s on 8 vCPUs (AMD EPYC).", "DD-RSH-CAM single point, with a search for lower states, in our DFT code, 2 runs (64 atoms): 148 to 198 s each on 8 vCPUs (AMD EPYC, Intel Xeon).", "DD-RSH-CAM relaxation, with a search for lower states, in our DFT code, 11 runs (64 atoms): 95 to 3,797 s each on 8 vCPUs (AMD EPYC, Intel Xeon).", "DD-RSH-CAM band edges of the host in our DFT code (16 atoms): 23 s on 16 vCPUs (AMD EPYC).", "DD-RSH-CAM relaxation of the host's own cell in our DFT code (16 atoms): 127 s on 8 vCPUs (Intel Xeon).", "DD-RSH-CAM band edges of the host in our DFT code (16 atoms): 192 s on 8 vCPUs (Intel Xeon).", "HSE06 single point of a reference in our DFT code, 2 runs (1 to 2 atoms): 21 to 32 s each on 8 vCPUs (AMD EPYC).", "r²SCAN single point, with a search for lower states, in our DFT code, 5 runs (64 atoms): 20 to 148 s each on 8 vCPUs (AMD EPYC, Intel Xeon).", "r²SCAN single point of a reference in our DFT code, 2 runs (1 to 2 atoms): 8 to 9 s each on 8 vCPUs (AMD EPYC, Intel Xeon).", "G₀W₀ of the host in our DFT code (16 atoms): 19 s on 16 vCPUs (AMD EPYC).", "G₀W₀ of a doped supercell in our DFT code (64 atoms): 28 s on 16 vCPUs (Intel Xeon)."]}